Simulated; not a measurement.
{"formula": "K2Cu3RuF12", "space_group": "R-3m", "property": "relaxed structure and formation energy", "method": {"name": "r²SCAN+U (U = 3 eV on Cu)", "program": "dft", "known_error": "On oxides, oxysalts and halides of mono- and divalent Cu in our tests, each left out of the fit of its elements' energies, it missed measured formation enthalpies by 0.02 eV per atom on average. Its competing phases and elements may have used any of our builds. Put on one zero, their energies agreed within 0.13 meV per atom in nine of ten, but about one magnetic run in fifty ended in another state."}, "notes": ["The hull is built from a list of measured and predicted phases of these elements, in the same method. Most of those were relaxed by a learned potential and then loosely by DFT, which in a few left the potential's cell as it was.", "The energies of the metals with a U, and of O₂, F₂ and Cl₂, each have a shift that is fitted to measured formation enthalpies.", "A label such as F1 counts that element's sites, in the structure's order.", "The formation energy is relative to bcc K, Cu's fitted energy, hcp Ru and F₂'s fitted energy.", "Our list of phases has no other structure of this formula, so none was compared.", "The calculation leaves out spin–orbit coupling, which is strong on Ru, and can change or remove the moments, and with them the order and any gap.", "r²SCAN+U can choose the wrong magnetic order, or give one to a crystal that really has none.", "Where Cu is beyond divalent, the gap and the moments can be false: r²SCAN with a U gave both to LaCuO₃, whose films are paramagnetic metals (Wang et al., arXiv:2504.07369, 2025)."], "caution": "Some of these results are doubtful; see the notes after them.", "values": {"formation_energy_eV_per_atom": -2.203, "energy_above_hull_meV_per_atom": 41, "band_gap_eV": 0.75, "gap_is_direct": false, "least_direct_gap_eV": 0.79, "density_g_per_cm3": 3.59, "volume_Å3_per_atom": 15.36, "magnetic_order": "ferrimagnetic", "kind_of_order_is_decided_in_this_method": false, "net_moment_μB_per_formula_unit": 3.0, "dimensions_of_bonding": 3, "is_polar": false, "nearest_neighbours_Å": {"Cu–F": 1.9, "Ru–F": 1.92, "K–F": 2.83}, "neighbours": {"K": "9 F (3 at 2.83, 3 at 3.37 and 3 at 3.40 Å) [6 more F at 3.52 Å]", "Cu": "6 F (4 at 1.90 and 2 at 2.28 Å) [CuF₆ octahedron, uneven bonds, angles 83 to 97°]", "Ru": "6 F at 1.92 Å [RuF₆ octahedron, angles 86 to 94°]", "F1": "1 Ru at 1.92 Å, 1 Cu at 2.28 Å (Ru–F–Cu 132°) and 1 K at 3.37 Å", "F2": "2 Cu at 1.90 Å (133° apart) and 1 K at 2.83 Å"}, "shortest_distances_of_other_pairs_Å": {"Cu–Cu": 3.49, "Cu–Ru": 3.85, "K–K": 3.91, "K–Cu": 4.0}, "lowest_mixture_of_other_formulas": [{"formula": "CuF2", "space_group": "P2_1/c", "share_of_atoms": 0.5, "formation_energy_eV_per_atom": -1.878, "structure_is_from": "the Materials Project"}, {"formula": "K2RuF6", "space_group": "P-3m1", "share_of_atoms": 0.5, "formation_energy_eV_per_atom": -2.611, "structure_is_by_analogy": true}], "energy_above_that_mixture_meV_per_atom": 41}, "structure": {"cell": {"a": 6.974, "c": 19.692}, "sites": [["K", "6c", 0, 0, 0.4006], ["Cu", "9d", 0.5, 0, 0.5], ["Ru", "3a", 0, 0, 0], ["F", "18h", 0.1344, 0.8656, 0.9476], ["F", "18h", 0.1346, 0.8654, 0.1895]], "relaxed_in": "r²SCAN+U (U = 3 eV on Cu)", "before_relaxation": {"source": "a calculated one from the Alexandria database", "space_group": "R-3m", "cell": {"a": 7.035, "c": 20.368}, "sites": [["K", "6c", 0, 0, 0.402], ["Cu", "9d", 0.5, 0, 0.5], ["Ru", "3a", 0, 0, 0], ["F", "18h", 0.1326, 0.8674, 0.9473], ["F", "18h", 0.1359, 0.8641, 0.1915]]}}, "notes_on_the_results": {"notes": ["DFT reaches this structure both by itself and after a learned potential has taken the relaxation's first steps. No distortion of lower symmetry was looked for, except any that an order of spins or orbitals brings, so the crystal may be unstable against one.", "Through its 6 F, Cu shares corners with 4 Cu (Cu–F–Cu 133°) and 2 Ru. Through its 6 F, Ru shares corners with 6 Cu. That count leaves out K.", "The magnetic order is undecided, since the lowest states are too close to rank with confidence.", "Occupations of the d shells' natural orbitals, out of 1 for each spin, with U = 3 eV on Cu: Cu, majority 1.00 × 2, 0.99 × 3 and minority 1.00 × 2, 0.99 × 2, 0.21.", "The electrons with a U may settle in several states, and this is the lowest that a search found in this cell.", "The band gap is indirect, from the zone-boundary point k = (0.5, 0, 0.5) to a point near k = (0.02, 0.23, 1.45). Both edges of the gap belong to the minority spin. The least direct gap within one spin lies at the zone-boundary point k = (0, 0.5, 1). Here k is in the reciprocal axes of the conventional cell.", "The crystal has moments on Ru, which has no U, and in our tests on such compounds the gap in r²SCAN+U was typically a third of HSE06's."]}, "run_times": {"relaxation_and_ground_state": ["The learned potential PET-MAD, first guess at the structure, which DFT may not use (18 atoms): 14 s on 4 vCPUs (AMD EPYC).", "r²SCAN+U single point, 10 runs (18 atoms): from 18 s (50 k-points, spin-polarised) to 40 s (108 k-points, spin-polarised, light settings) on 4 vCPUs (Intel Xeon), summing to 4.3 min.", "r²SCAN+U single point, 13 runs (spin-polarised): from 11 s (18 atoms, 162 k-points) to 68 s (36 atoms, 100 k-points) on 16 vCPUs (Intel Xeon), summing to 7.1 min.", "r²SCAN+U search for the lowest filling of the orbitals, 3 runs (18 atoms, spin-polarised, light settings): from 2.5 min to 2.7 min (both of those: 2×2×2 k-mesh) on 4 vCPUs (Intel Xeon), summing to 7.8 min.", "r²SCAN+U relaxation, 2 runs (18 atoms, spin-polarised): 18 s (50 k-points, 5 steps) and 31 s (4×4×4 k-mesh, 7 steps) on 16 vCPUs (Intel Xeon).", "r²SCAN+U single point with band energies, 2 runs (18 atoms, 200 k-points, spin-polarised): 47 s (bands at 149 k-points) and 70 s (bands at 102 k-points) on 16 vCPUs (Intel Xeon).", "Together these used 3.5 vCPU-hours."]}}